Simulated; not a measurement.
{"material": "amorphous Co₇₁B₂₉", "nominal_atomic_percent": {"B": 29.0, "Co": 71.0}, "how_its_cells_were_made": "The learned potential PET-OMat-S 1.0 cooled 4 melts of about 100 atoms (starting temperature 2300 to 2600 K) at 64 to 72 K/ps, with its pressure corrected to DFT's, to 45% of their starting temperature, and then to 300 K in a few ps. VASP, in r²SCAN at one k-point, with collinear spin from a ferromagnetic start, then relaxed each glass's atoms and volume at 0 K. So fast a quench leaves more disorder than a real glass has, and the composition may really crystallise or unmix.", "cell": "Number 4 of 4. One cell's values scatter about the glass's.", "atoms_in_the_cell": {"B": 29, "Co": 71}, "structure": {"method": "A learned potential's quench, relaxed in r²SCAN by VASP.", "cubic_cell_side_angstrom": 9.716, "positions_angstrom": {"B": [[6.05, 4.0, 9.33], [0.23, 2.06, 6.15], [4.54, 9.26, 6.37], [6.6, 3.37, 2.89], [1.72, 9.24, 3.36], [4.98, 8.91, 1.51], [7.5, 3.19, 1.15], [3.07, 3.16, 0.6], [8.38, 0.65, 2.53], [3.24, 5.78, 3.63], [8.03, 6.58, 0.21], [4.99, 8.18, 4.88], [3.36, 2.02, 1.92], [9.13, 1.29, 4.11], [6.69, 1.7, 6.12], [0.43, 0.02, 9.54], [9.39, 4.81, 4.97], [6.48, 6.49, 2.84], [1.74, 8.39, 5.88], [4.09, 9.67, 8.09], [0.02, 8.39, 5.45], [0.51, 7.07, 2.52], [2.43, 4.85, 0.79], [3.33, 7.9, 1.06], [3.91, 3.56, 6.98], [8.76, 4.54, 1.63], [7.16, 4.31, 7.95], [0.88, 5.62, 8.25], [4.25, 6.34, 8.05]], "Co": [[3.78, 3.98, 4.99], [0.86, 3.39, 1.42], [4.09, 4.38, 8.88], [9.38, 8.81, 3.42], [0.41, 5.1, 3.02], [8.43, 3.02, 5.17], [6.81, 2.12, 9.35], [2.82, 1.66, 3.95], [5.19, 4.99, 3.28], [2.62, 0.47, 6.8], [7.69, 4.89, 3.66], [1.01, 0.48, 5.03], [0.7, 6.7, 6.54], [6.47, 9.3, 5.48], [0.92, 3.0, 4.21], [6.58, 9.62, 0.35], [5.23, 5.15, 6.65], [3.38, 2.05, 8.3], [7.25, 7.95, 8.6], [1.86, 1.48, 0.49], [5.69, 2.92, 7.5], [5.56, 7.58, 6.94], [2.45, 9.19, 9.16], [0.11, 7.7, 8.98], [2.92, 3.99, 2.65], [0.41, 5.75, 0.59], [6.31, 7.38, 1.08], [8.09, 7.82, 6.49], [8.59, 5.88, 8.14], [4.85, 2.49, 3.42], [6.14, 3.52, 5.12], [8.61, 8.81, 1.04], [8.11, 2.51, 7.4], [1.67, 3.81, 8.9], [8.98, 1.55, 0.67], [7.08, 1.38, 4.15], [8.89, 3.78, 9.29], [0.64, 1.78, 8.14], [1.28, 8.52, 1.44], [8.53, 0.55, 6.01], [8.38, 6.67, 2.16], [5.06, 3.35, 1.24], [0.28, 4.1, 6.85], [8.91, 6.75, 4.53], [1.75, 5.05, 4.98], [6.43, 6.77, 4.83], [0.81, 1.11, 2.57], [6.01, 0.45, 7.73], [0.59, 9.16, 7.33], [2.19, 2.71, 6.23], [3.2, 9.71, 2.13], [5.09, 0.2, 3.54], [2.37, 6.4, 2.01], [3.07, 7.83, 7.24], [7.66, 5.15, 6.12], [6.96, 8.71, 2.95], [6.83, 5.05, 1.29], [1.61, 7.3, 4.18], [4.49, 0.97, 0.31], [4.55, 7.46, 2.99], [4.69, 8.09, 9.21], [4.5, 5.83, 1.04], [3.87, 6.55, 5.3], [6.57, 1.5, 1.92], [8.63, 2.79, 2.77], [4.6, 1.56, 5.75], [2.68, 5.26, 7.1], [6.15, 5.9, 8.81], [8.37, 0.27, 8.45], [3.22, 9.05, 4.73], [2.57, 6.54, 9.26]]}}, "density": {"method": "The volume that VASP's r²SCAN gave after the learned potential's quench.", "known_error": "Against 31 measured amorphous metals it was 3% high on average, and its root-mean-square error in a change was 9%.", "g_per_cm3": 8.14}}